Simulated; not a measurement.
{"formula": "DyCuSi", "space_group": "P6_3/mmc", "property": "surface energy and work function", "of": {"face": "(0 0 0 1)", "terminations": ["Dy, with CuSi at 1.89 Å beneath it as cut", "CuSi, with Dy at 1.89 Å beneath it as cut"]}, "method": {"name": "r²SCAN on a slab", "program": "our DFT code", "known_error": "In our r²SCAN tests, work functions were 0.2 eV too low on average and up to 0.7 (37 faces of 16 crystals), and five elements' mean surface energies within 21% of measurement; compounds' are untested."}, "notes": ["The surface stress is rough: in our test on one face of a metal, it went from 0.8 to 1.9 N/m with the mesh and the thickness.", "The cut breaks 20.6 Dy–Cu (3.03 Å) and 20.6 Dy–Si (3.03 Å) bonds per nm², for the two new faces together.", "The slab's two sides differ, so its energy and stress are their means, and any pair of numbers is in the order of the terminations.", "The slab is bare and stoichiometric. A learned potential (PET-OMat) chose its cut and starting positions, from which r²SCAN relaxed it, with its middle held. A reconstruction may have been missed, and no other thickness was tried.", "The remaining notes are on the crystal's structure and ground state.", "Dy is calculated as trivalent, with its 4f electrons held in the core, so their moment and levels are left out. Its PAW file is pslibrary's, regenerated with an added f projector that was set by agreement with VASP."], "caution": "The crystal's structure or ground state is in some doubt; see the notes after the results.", "values": {"mean_surface_energy_J_per_m2": 1.87, "work_function_eV": [3.36, 5.05], "mean_tensile_surface_stress_averaged_over_directions_N_per_m": 1.9, "outer_atoms_move_out_from_slab_middle_A": [{"Dy": -0.06}, {"Cu": 0.02, "Si": -0.13}]}, "structure": {"cell": {"a": 4.105, "c": 7.566}, "sites": [["Dy", "2a", 0, 0, 0], ["Cu", "2c", "1/3", "2/3", 0.25], ["Si", "2d", "1/3", "2/3", 0.75]], "relaxed_in": "r²SCAN", "starting_structure": "a measured one from the Crystallography Open Database", "slab": {"atoms": 12, "thickness_A": 15.1, "surface_cell": {"a": 4.1, "b": 4.1, "gamma": 120.0}}}, "ground_state": {"method": "r²SCAN", "program": "our DFT code", "energy_above_hull_meV_per_atom": 0, "magnetic_order_without_4f_moments": "none"}, "notes_on_the_results": {"notes": ["Another cut of this face gives 1.71 J/m².", "The remaining notes are on the crystal's structure and ground state.", "Learned potentials relaxed some other structures of this formula and put them higher, and DFT didn't calculate them, so one may still be lower."]}, "run_times": {"this_property": ["The learned potential PET-OMat, first guess at the structure, which DFT may not use (6 atoms): 16 s on 4 vCPUs (AMD EPYC).", "The learned potential PET-OMat, screening and relaxations of candidate slabs, 3 runs (at most 112 atoms): from 26 s (1 face) to 3.2 min (13 faces) on 16 vCPUs (Intel Xeon), summing to 4.7 min.", "Our DFT code, r²SCAN relaxation in a fixed cell, 5 runs (cell with vacuum): from 14 s (12 atoms, 81 k-points, 6 steps) to 51 s (24 atoms, 45 k-points, 7 steps) on 16 vCPUs, summing to 2.8 min.", "Our DFT code, r²SCAN single point, 5 runs: from 18 s (12 atoms, 1,008 k-points) to 70 s (24 atoms, 112 k-points, cell with vacuum) on 16 vCPUs, summing to 4.3 min.", "Our DFT code, r²SCAN single point, 4 runs: from 16 s (6 atoms, 1,764 k-points) to 90 s (6 atoms, 2,184 k-points) on 4 vCPUs (Intel Xeon), summing to 3.7 min.", "Together these used 3.4 vCPU-hours.", "These runs were for 5 cuts of its faces together."]}}